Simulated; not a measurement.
{"formula": "TmTe", "space_group": "Fm-3m", "property": "the optical frequencies, with the atoms that move in each", "method": {"name": "lattice dynamics at Γ, starting from the crystal as relaxed in r²SCAN+rVV10", "program": "our DFT code", "run_in": "r²SCAN+rVV10", "as_run": ["Our DFT code calculated the vibrations at Γ from displacements in r²SCAN+rVV10, for the relaxed crystal, in its magnetic order and averaged over that order's domains."], "in_general": "The harmonic frequencies at the zone centre of the primitive cell are calculated in the ground state's own method and magnetic order, for a metal or an insulator. They leave out the longitudinal shift, anharmonicity and the rest of the zone, so they can't show that a crystal is stable. Against 15 or more crystals' measurements, r²SCAN's and HSE06's highest frequency was typically 2 or 3% off, more if soft. Our DFT code gives the force constants, or VASP the forces on displaced atoms, from which our own scripts take them. The scripts impose the crystal's symmetry and the acoustic sum rule, and find the modes.", "caveats": ["The ground state's runs didn't search the filling of the open d or f shell, so a state of lower energy, perhaps with a gap, may have been missed.", "Its ground states have the 4f electrons of Tm in the valence, without multiplets, so a moment is a spin moment alone. The real Tm²⁺ ion also has a larger orbital moment."]}, "notes": ["Our DFT code calculated the vibrations at Γ from displacements in r²SCAN+rVV10, for the relaxed crystal, in its magnetic order and averaged over that order's domains."], "structure": {"cell": {"a": 6.207}, "sites": [["Tm", "4a", 0, 0, 0], ["Te", "4b", 0.5, 0.5, 0.5]], "relaxed_in": "r²SCAN+rVV10", "starting_structure": "a measured one from the Crystallography Open Database"}, "values": {"lowest_optical_vibration_at_Γ_in_cm⁻¹": 134, "highest_vibration_at_Γ_without_the_longitudinal_shift_in_cm⁻¹": 134}, "notes_on_the_results": {"notes": ["Optical vibrations at Γ in cm⁻¹: 134 (×3). Its kinetic energy is 57% Te and 43% Tm.", "Each element's frequency in cm⁻¹, if one of its atoms moved in every primitive cell, all in step, with the other atoms held, as a root mean square over sites and directions: Tm 88 and Te 101. The root mean square of all the frequencies at Γ, with the three acoustic ones as zero, is 95 cm⁻¹."]}, "run_times": {"this_calculation": ["Our DFT code, r²SCAN+rVV10 finite-difference Γ-point phonons with their ground state, with its SCF unconverged (4 atoms, 1,694 k-points, spin-polarised): 4.1 min on 16 vCPUs (AMD EPYC).", "Our DFT code, r²SCAN+rVV10 finite-difference Γ-point phonons with their ground state (4 atoms, 1,694 k-points, spin-polarised): 2.4 h on 16 vCPUs (Intel Xeon).", "Together these used 40 vCPU-hours."]}}